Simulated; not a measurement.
{"formula": "BiTaO4", "space_group": "Pnna", "property": "relaxed structure and ground state", "method": {"name": "r²SCANh", "program": "dft", "in_general": "The crystal is relaxed with density functional theory in a plane-wave PAW code, using r²SCANh, a hybrid of r²SCAN with a tenth of exact exchange, with spin. DFT starts from a learned potential's guess (PET-MAD or PET-OMat) where that lies near the starting structure, and from the starting structure too where the guess goes far. A few collinear magnetic orders are tried wherever a moment survives, and the relaxation keeps the starting symmetry unless such an order lowers it. All this is at 0 K, for perfectly ordered crystals, without zero-point energy, spin–orbit coupling, a Hubbard U or long-range dispersion forces. Here r²SCAN relaxes each crystal first and searches its magnetic orders. r²SCANh then relaxes it again on a coarser k-mesh, and its energy is corrected to the usual mesh by the change that r²SCAN shows between the two. That leaves an error of about 2 meV per atom in an insulator, and up to 20 in a metal. Where both functionals give a crystal no moments and a gap of over 0.15 eV, and r²SCAN shows that the coarser mesh displaces its structure, that is corrected in the same way.", "caveats": ["Spin–orbit coupling, which is left out, may narrow this gap. In our tests on 266 insulators with bismuth, pooled over methods from PBE and r²SCAN to hybrids and G₀W₀, it took 0.45 eV off the gap in the median, and up to 1.7."]}, "structure": {"cell": {"a": 5.643, "b": 11.778, "c": 4.972}, "sites": [["Bi", "4c", 0.25, 0, 0.2201], ["Ta", "4d", 0.6364, 0.25, 0.25], ["O", "8e", 0.0848, 0.0977, 0.9128], ["O", "8e", 0.1438, 0.696, 0.0063]], "relaxed_in": "r²SCANh", "starting_structure": "a measured one from the Crystallography Open Database", "before_relaxation": {"space_group": "Pnna", "cell": {"a": 5.638, "b": 11.773, "c": 4.961}, "sites": [["Bi", "4c", 0.25, 0, 0.2208], ["Ta", "4d", 0.6371, 0.25, 0.25], ["O", "8e", 0.081, 0.093, 0.906], ["O", "8e", 0.136, 0.697, 0.037]]}}, "values": {"volume_Å3_per_atom": 13.77, "density_g_per_cm3": 9.12, "formation_energy_eV_per_atom": -2.421, "band_gap_eV": 4.37, "least_direct_gap_eV": 4.39, "magnetic_order": "none"}, "measured": ["Measured at an unlisted temperature: a = 5.638 Å, b = 11.773 Å and c = 4.961 Å (Lee et al., Journal of Solid State Chemistry 174, 310, 2003; COD 1532721). The relaxed volume is 0.3% larger. In the measured cell, the relaxed fractional coordinates put every atom within 0.16 Å of its measured place."], "notes_on_the_results": {"notes": ["Relaxed BiTaO₄: space group Pnna, 24 atoms in the primitive cell, 13.77 Å³ per atom, 9.12 g/cm³", "Neighbours: Bi has 6 O (2 at 2.13, 2 at 2.31 and 2 at 2.75 Å). Ta has 6 O (2 at 1.89, 2 at 1.99 and 2 at 2.09 Å) [TaO₆ octahedron, uneven bonds, angles 81 to 98°]. O1 has 1 Ta at 1.99 Å and 2 Bi at 2.13 and 2.31 Å. O2 has 2 Ta at 1.89 and 2.09 Å (142° apart) and 1 Bi at 2.75 Å. The shortest Bi–Bi distance is 3.57 Å, Bi–Ta 3.67 Å and Ta–Ta 3.76 Å.", "DFT ends in this structure both from the starting structure and from a learned potential's guess. Those two relaxations were in r²SCAN, from whose result r²SCANh went on.", "Formation energy: −2.421 eV per atom, from rhombohedral Bi (space group R-3m), bcc Ta (space group Im-3m) and O₂ molecules.", "Magnetism: no moments.", "r²SCAN had relaxed the crystal to 13.87 Å³ per atom.", "Band gap (r²SCANh): 4.37 eV, indirect, from Γ to a point near k = (0.19, 0, 0). At their nearest, the two edges' k-points lie 0.21 Å⁻¹ apart. The least direct gap is 4.39 eV, at Γ. Spin–orbit coupling, which is left out, may narrow this gap. In our tests on 266 insulators with bismuth, pooled over methods from PBE and r²SCAN to hybrids and G₀W₀, it took 0.45 eV off the gap in the median, and up to 1.7. On this structure r²SCAN's gap is 3.59 eV, and its least direct gap is 3.62 eV. Here k is in the reciprocal axes of the conventional cell."]}, "run_times": {"this_calculation": ["r²SCAN single point, 3 runs (24 atoms): from 5 s (8 k-points) to 71 s (24 k-points, spin-polarised) on 4 vCPUs (Intel Xeon), summing to 2.3 min.", "r²SCAN single point, 2 runs (24 atoms, 120 k-points): 6 s each on 16 vCPUs (AMD EPYC).", "r²SCAN relaxation, 2 runs (24 atoms): 64 s (16 k-points, 10 steps) and 72 s (24 k-points, 8 steps) on 4 vCPUs (AMD EPYC).", "r²SCANh relaxation (24 atoms, 8 k-points, 6 steps): 3.8 min on 16 vCPUs (Intel Xeon).", "r²SCAN single point with band energies (24 atoms, 24 k-points, bands at 71 k-points): 10 s on 16 vCPUs (AMD EPYC).", "r²SCAN single point with band energies (24 atoms, 24 k-points, bands at 16 k-points): 40 s on 4 vCPUs (Intel Xeon).", "r²SCANh single point with band energies (24 atoms, 18 k-points, bands at 4 k-points): 2.2 min on 16 vCPUs (AMD EPYC).", "Together these used 2.0 vCPU-hours."]}}